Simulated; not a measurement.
{"series": "A radical breaks one of a surface atom's bonds (the etchant: Cl; the surface: Si(100)-(2×1), with one Cl on each dimer atom; the site: 1; the atom's end groups: Cl; the atom's bonds to the solid: 3; the atom that the radical attacks: the reacting one; the strain, in %: -2; the kind of bond: one to the solid)", "what_changes": "the bond", "about": "These values are gathered from the members' own records, and the series may have further members that aren't given here. A pair of members is compared in the methods that have both. The methods disagree on it if two put it in opposite orders, each by more than any stated margin, and it's otherwise too close to tell if one is within that margin. Signs are counted likewise. A percentage is null where the mean size is within the margin. Agreement between methods doesn't show that they're right.", "quantities": [{"quantity": "the barrier from the lowest earlier minimum on the surface to the saddle, in eV"}, {"quantity": "the largest rise on the whole way from the reactants to the products, any desorption included, in eV"}, {"quantity": "the saddle's energy from the gas, in eV"}, {"quantity": "the adsorption energy, in eV", "methods_and_checks": [{"for": ["to *Si (a back bond)"], "about": "Plane-wave PAW DFT on slabs in the DFT code, with no zero-point terms. A learned potential proposed the structures, r²SCAN+rVV10 converged them, and any other method is a single point on those. For five abstractions of H from silanes and germane by H or Br atoms in the gas, whose measured activation energies are 0.03 to 0.22 eV, r²SCAN+rVV10 and HSE06-D3(BJ) gave no barrier, and CCSD(T) on r²SCAN+rVV10's paths was 67% too low, so all missed our mark. The highest step of one atom's removal didn't predict the measured activation energies of eight whole etches of Si and SiO₂, and missed our mark. Three of those, all by halogens or their atoms, had a stage for which no path to a stable product was found, and the other five were off by 0.8 eV on average (about 80%). RPBE has no dispersion term, so can put a state that dispersion binds, as it does a large adsorbed molecule, far too high. The methods' agreement is therefore also counted without it."}, {"for": ["to *SiCl (a dimer bond)"], "about": "Plane-wave PAW DFT on slabs in the DFT code, with no zero-point terms. A learned potential proposed the structures, r²SCAN+rVV10 converged them, and any other method is a single point on those. For five abstractions of H from silanes and germane by H or Br atoms in the gas, whose measured activation energies are 0.03 to 0.22 eV, r²SCAN+rVV10 and HSE06-D3(BJ) gave no barrier, and CCSD(T) on r²SCAN+rVV10's paths was 67% too low, so all missed our mark. The highest step of one atom's removal didn't predict the measured activation energies of eight whole etches of Si and SiO₂, and missed our mark. Three of those, all by halogens or their atoms, had a stage for which no path to a stable product was found, and the other five were off by 0.8 eV on average (about 80%). RPBE has no dispersion term, so can put a state that dispersion binds, as it does a large adsorbed molecule, far too high. The methods' agreement is therefore also counted without it. A value “on a cluster” is a hybrid's on the slab, corrected to the named method on a cluster that is cut from it, and so isn't independent of that hybrid's."}], "agreement": {"margin": 0.03, "all methods but RPBE and CCSD(T) on a cluster and ωB97M-V on a cluster": {"on_each_pair's_order": {"agree": 1, "disagree": 0}}, "all methods": {"on_each_pair's_order": {"agree": 1, "disagree": 0}}, "HSE06-D3(BJ) against r²SCAN+rVV10": {"on_each_pair's_order": {"agree": 1, "disagree": 0}, "mean_difference": 0.2, "mean_absolute_difference_as_percent_of_the_mean_size": 24.0}, "rev-vdW-DF2 against r²SCAN+rVV10": {"on_each_pair's_order": {"agree": 1, "disagree": 0}, "mean_difference": -0.155, "mean_absolute_difference_as_percent_of_the_mean_size": 18.6}, "RPBE against r²SCAN+rVV10": {"on_each_pair's_order": {"agree": 1, "disagree": 0}, "mean_difference": 0.385, "mean_absolute_difference_as_percent_of_the_mean_size": 46.1}}}, {"quantity": "the reaction energy, in eV", "methods_and_checks": [{"for": ["to *Si (a back bond)"], "about": "Plane-wave PAW DFT on slabs in the DFT code, with no zero-point terms. A learned potential proposed the structures, r²SCAN+rVV10 converged them, and any other method is a single point on those. For five abstractions of H from silanes and germane by H or Br atoms in the gas, whose measured activation energies are 0.03 to 0.22 eV, r²SCAN+rVV10 and HSE06-D3(BJ) gave no barrier, and CCSD(T) on r²SCAN+rVV10's paths was 67% too low, so all missed our mark. The highest step of one atom's removal didn't predict the measured activation energies of eight whole etches of Si and SiO₂, and missed our mark. Three of those, all by halogens or their atoms, had a stage for which no path to a stable product was found, and the other five were off by 0.8 eV on average (about 80%). RPBE has no dispersion term, so can put a state that dispersion binds, as it does a large adsorbed molecule, far too high. The methods' agreement is therefore also counted without it."}, {"for": ["to *SiCl (a dimer bond)"], "about": "Plane-wave PAW DFT on slabs in the DFT code, with no zero-point terms. A learned potential proposed the structures, r²SCAN+rVV10 converged them, and any other method is a single point on those. For five abstractions of H from silanes and germane by H or Br atoms in the gas, whose measured activation energies are 0.03 to 0.22 eV, r²SCAN+rVV10 and HSE06-D3(BJ) gave no barrier, and CCSD(T) on r²SCAN+rVV10's paths was 67% too low, so all missed our mark. The highest step of one atom's removal didn't predict the measured activation energies of eight whole etches of Si and SiO₂, and missed our mark. Three of those, all by halogens or their atoms, had a stage for which no path to a stable product was found, and the other five were off by 0.8 eV on average (about 80%). RPBE has no dispersion term, so can put a state that dispersion binds, as it does a large adsorbed molecule, far too high. The methods' agreement is therefore also counted without it. A value “on a cluster” is a hybrid's on the slab, corrected to the named method on a cluster that is cut from it, and so isn't independent of that hybrid's."}], "agreement": {"margin": 0.03, "all methods but RPBE and CCSD(T) on a cluster and ωB97M-V on a cluster": {"on_each_pair's_order": {"agree": 0, "disagree": 1}}, "all methods": {"on_each_pair's_order": {"agree": 0, "disagree": 1}}, "HSE06-D3(BJ) against r²SCAN+rVV10": {"on_each_pair's_order": {"agree": 0, "disagree": 0, "too_close_to_tell": 1}, "mean_difference": 0.075, "mean_absolute_difference_as_percent_of_the_mean_size": 5.5}, "rev-vdW-DF2 against r²SCAN+rVV10": {"on_each_pair's_order": {"agree": 0, "disagree": 0, "too_close_to_tell": 1}, "mean_difference": -0.015, "mean_absolute_difference_as_percent_of_the_mean_size": 2.6}, "RPBE against r²SCAN+rVV10": {"on_each_pair's_order": {"agree": 0, "disagree": 0, "too_close_to_tell": 1}, "mean_difference": 0.81, "mean_absolute_difference_as_percent_of_the_mean_size": 59.1}}}]}